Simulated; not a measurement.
{"property": "adsorption energy", "adsorbate": "HNEt2", "adsorbate_name": "diethylamine", "adsorbate_formula": "C4H11N", "surface": "amorphous SiO₂ with 4.1 OH per nm²", "series": ["Adsorption of the secondary amines on amorphous SiO₂ with 4.1 OH per nm², changing the alkyl groups", "Adsorption of HNEt2 on hydroxylated amorphous oxides, changing the oxide", "Adsorption of HNEt2 on hydroxylated SiO₂, changing its form and face", "Adsorption of HNEt2 on the metals, nitrides and oxides that meet in selective deposition, changing the surface"], "definition": "The energy of the slab with one adsorbate, less those of the relaxed clean slab and the free adsorbate, so that a negative one means binding. It has no zero-point, thermal or spin–orbit term.", "method": "Plane-wave PAW DFT, with a dipole correction and Gaussian smearing of 0.01 eV, extrapolated to none. r²SCAN+rVV10 relaxed the slabs at a cutoff of 570 eV with the Γ point. rev-vdW-DF2, RPBE-D3, HSE06-D3 and ωB97M-V are self-consistent single points on those structures, at 510 eV (570 for ωB97M-V). D3 is the dftd3 library's, with zero damping for RPBE and Becke–Johnson damping for HSE06. The free adsorbate is in a box, at Γ, relaxed from a conformer that the learned potential OrbMol chose. The DFT code's cutoffs are the middle of a smooth edge, and its single points have its search for lower electronic states. The slab's runs have no spin, and that with the adsorbate was tested for a magnetic state.", "slab": "The slab was cut from a glass that the learned potential PET-MAD-S 1.6 quenched from the melt, and that r²SCAN+rVV10 relaxed to zero stress. Its lower part is held, and the cut bonds there are capped with H or OH. That potential chose which silanols to condense, and annealed the top, and r²SCAN+rVV10 then chose among several forms. Its cell has 60 O, 29 Si and 12 H, and one adsorbate on one side, which is 0.69 per nm².", "search": "The learned potential PET-MAD with D3 and another learned potential proposed poses from 240 starts and 48 further moves. DFT took a few steps in 10 trials, and went on to relax 8. The search was for the whole molecule, and didn't look for its reactions, whose products may lie much lower. Starts were put in contact, so a barrier may lie between the gas and a structure here.", "known_errors": "Against 14 measured energies of small molecules on hydroxylated silica, r²SCAN+rVV10 failed our check. It missed them by 0.51 eV on average (95% of their mean), mostly binding too strongly, and changes between like cases by 0.30 eV (326%). The other methods' errors in the energies were 83% in rev-vdW-DF2, 78% in RPBE-D3, 101% in HSE06-D3 and 93% in ωB97M-V. All but one of those cases set a powder against the best site of a small patch of glass, which has deep hollows and strained Si. They leave out additions across a Si–O bond, by a rule made after the first results. On quartz, the one crystal, r²SCAN+rVV10's error was 5%. In 76 adsorptions of molecules on silicon and, less often, its oxide and nitride, mostly weak ones, the mean differences from our values corrected to CCSD(T) were 8% (0.05 eV) for r²SCAN+rVV10, 10% for rev-vdW-DF2, 12% for ωB97M-V, 15% for RPBE-D3 and 17% for HSE06-D3. In 70 random cases, two searches that were at least as thorough as this one differed by over 0.05 eV in five (by up to 1.2 eV, or about 50%), and in a sixth only one of them found a minimum with the molecule whole. So a lower structure is missed in a few per cent or more. In 25 cases, 1.3 to 2 times the area moved the energy by 0.02 eV on average (1%), and 0.19 at most. In 27 cases on nine crystalline faces, a slab half as thick again moved it by 0.01 eV on average (1%) and 0.08 at most, but on rutile TiO₂(110) the thickness moved it by up to 0.3 eV (12%). ", "notes": ["This is one patch of 1.5 nm² of one glass, whose sites differ from each other and from other patches'. It has strained small rings, and hollows about 5 Å deep.", "The energies here count from a higher, metastable form."], "adsorption_energy_eV": {"r²SCAN+rVV10": -1.08, "rev-vdW-DF2": -1.05, "RPBE-D3": -1.09, "HSE06-D3": -1.11, "ωB97M-V": -1.03}, "agreement": "The 5 functionals agree on the sign. They span 0.08 eV, or 7% of r²SCAN+rVV10's value.", "lower_product_from_another_start": {"about": "So in r²SCAN+rVV10 the whole adsorbate is at best metastable. The barrier to this wasn't calculated and may be high, and other products may lie lower.", "binding": "It has become C4H12N (with H from the slab, with no bond to the surface). Within the slab 1 O–H bond opened.", "energy_from_the_same_zero_eV": {"r²SCAN+rVV10": -1.33, "rev-vdW-DF2": -1.32, "RPBE-D3": -1.3, "HSE06-D3": -1.33, "ωB97M-V": -1.25}}, "log10_of_the_desorption_rate_per_s": {"about": "Only an estimate, which takes the binding energy for the barrier. Its prefactor of 1e16 per second is assumed, and could be off by two or three powers of ten. Each 0.1 eV of error in the energy is about another, and r²SCAN+rVV10 mostly binds too strongly, so the true rate is probably higher, and may lie outside the range. A reaction may come first.", "150 °C": {"r²SCAN+rVV10": 3, "range_over_the_functionals": [3, 4]}, "300 °C": {"r²SCAN+rVV10": 7, "range_over_the_functionals": [6, 7]}}, "in_r²SCAN+rVV10": {"geometry": {"about": "A bond here is a distance within 0.4 Å of the sum of two covalent radii, or 0.3 Å with H.", "binding": "No atom of it is within bonding distance of the surface. It accepts 1 hydrogen bond.", "hydrogen_bonds_ang": [{"surface O–H···N": 1.52}], "height_of_its_lowest_C_over_the_outermost_O_ang": -0.81, "its_most_changed_bonds_free_and_adsorbed_ang": {"C–N": [[1.455, 1.478], [1.455, 1.475]], "C–H": [[1.105, 1.091], [1.105, 1.095], [1.09, 1.093], [1.093, 1.091]]}, "largest_move_in_the_slab_but_for_H_ang": {"O": 0.22}, "shortest_distance_to_its_periodic_images_ang": 7.09}, "parts_of_the_energy_eV": {"straining_the_slab": 0.37, "straining_the_adsorbate": 0.09, "joining_the_two_in_those_shapes": -1.54}, "rVV10's_term_within_the_whole_eV": -0.34, "bader_charges_e": {"net_on_the_adsorbate's_atoms": 0.13, "at_its_closest_bonds_before_and_after": {"surface H (which had bonds to 1 O)": [0.62, 0.62], "adsorbate N (which had bonds to 2 C and 1 H)": [-1.04, -1.06]}}, "dipole_of_the_free_adsorbate_debye": 0.85, "shift_of_the_vacuum_level_on_adsorption_eV": -0.26, "other_relaxed_structures": [{"binding": "No atom of it is within bonding distance of the surface. It donates 1 hydrogen bond and accepts 1 hydrogen bond.", "energy_from_the_same_zero_eV": -1.04}], "structure": {"about": "In Å, from the slab's nearest atom, with z along the outward normal.", "cell_ang": [[12.048, 0.0, 0.0], [-0.184, 12.041, 0.0], [0.0, 0.0, 32.0]], "adsorbate": ["C 2.96 -2.35 -0.56", "C 1.54 -1.90 -0.24", "N 1.43 -0.47 0.14", "C 1.93 -0.18 1.50", "C 2.00 1.32 1.73", "H 3.36 -1.79 -1.40", "H 3.64 -2.22 0.29", "H 2.97 -3.40 -0.82", "H 0.89 -2.06 -1.10", "H 1.12 -2.48 0.58", "H 2.00 0.07 -0.52", "H 2.91 -0.63 1.66", "H 1.23 -0.64 2.20", "H 2.36 1.53 2.74", "H 2.70 1.79 1.03", "H 1.02 1.79 1.61"], "nearest_atoms_of_the_slab": ["H 0.00 0.00 0.00", "O -0.98 0.41 -0.15", "O -0.06 2.90 -0.54", "O 2.76 -5.34 -2.66", "O -0.99 -4.03 -0.16", "O 1.79 2.25 -2.21", "O 1.50 -0.33 -3.27", "O 1.79 -2.99 -3.71", "O -1.48 -3.10 -2.51", "Si 0.98 1.23 -3.20", "H -1.14 -4.59 0.61", "O 6.05 -4.20 -0.96", "Si 1.12 -1.59 -4.25", "O 4.57 -6.27 -0.99", "Si -1.03 1.69 -1.10", "Si 1.83 -4.62 -3.79", "O 7.12 -2.17 0.26", "Si 3.38 -6.68 -1.97", "O -0.53 1.30 -2.64", "O 2.12 4.58 -1.04", "O -0.49 -1.64 -4.37", "Si -1.92 -4.24 -1.46", "Si 0.99 3.55 -1.58", "O 6.94 -2.17 -2.41", "Si 5.96 -5.69 -1.54"]}}, "orbital_levels_from_the_vacuum_eV": {"about": "A thin slab's edges differ from a thick crystal's, and may be those of either face. An empty level within 1.2 eV of the vacuum is left out.", "r²SCAN+rVV10": {"clean_slab_over_the_whole_zone": {"highest_filled": -8.15, "lowest_empty": -1.94}, "free_adsorbate": {"highest_filled": -5.28}, "with_the_adsorbate_on_the_mesh": {"highest_filled": -6.63, "lowest_empty": -1.64, "shares_of_those_on_the_adsorbate": [0.75, 0.05]}}, "HSE06": {"clean_slab_over_the_whole_zone": {"highest_filled": -9.09, "lowest_empty": -1.75}, "free_adsorbate": {"highest_filled": -6.04}, "with_the_adsorbate_on_the_mesh": {"highest_filled": -7.36, "lowest_empty": -1.42, "shares_of_those_on_the_adsorbate": [0.76, 0.05]}}}, "runs_below": "They are those on the slab with its adsorbate, and any that ran out of memory. The references' had like inputs, and are left out with their warnings. The first steps were stopped after six on purpose, which the DFT code can call a failure.", "run_times": ["relaxations with a learned potential, and not DFT (117 atoms): 43 s on one shared H100.", "search for poses with the learned potential PET-MAD-S 1.6.0 and D3 (117 atoms): 1,251 s on 16 vCPUs (Intel Xeon).", "r²SCAN+rVV10 first steps from several poses in the DFT code, 3 runs (117 atoms): 128 to 270 s each on 8 vCPUs (AMD EPYC).", "r²SCAN+rVV10 relaxation, 8 runs (117 atoms): 73 to 493 s each on 8 vCPUs (AMD EPYC, Intel Xeon).", "r²SCAN+rVV10 single point, 4 runs (117 atoms): 95 to 141 s each on 8 vCPUs (AMD EPYC).", "rev-vdW-DF2 and RPBE single points, 2 runs (117 atoms): 30 to 55 s each on 8 vCPUs (AMD EPYC, Intel Xeon).", "HSE06 single point, 2 runs (117 atoms): 11 to 12 s each on one H200.", "ωB97M-V single point, 2 runs (117 atoms): 17 s each on one H200."]}